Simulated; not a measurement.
{"formula": "TlAc2US6", "space_group": "R3", "property": "refractive index and optical absorption", "method": {"name": "r²SCAN+rVV10 by independent particles, moved to HSE06's gap, without excitons, local fields, phonons or spin–orbit coupling", "program": "dft", "known_error": "We have no test on magnets, and in our tests on 54 other crystals with direct gaps over 1.2 eV, it missed the refractive index measured below the gap by 3% on average."}, "notes": ["In a magnet one shift for all transitions is crude, and those within an ion's own shell, which colour many such crystals, are missing. With Tl and uranium, spin–orbit coupling could lower the edge by anything from almost nothing to about 1.2 eV, and no value from this spectrum is corrected for that. If p, d or f levels of Tl and uranium form a band edge, spin–orbit coupling mixes them, which can brighten a weak or forbidden transition, though not one that parity forbids. r²SCAN+rVV10 misplaces the f levels of uranium, so the transitions from or to them are unreliable.", "Spin–orbit coupling, which is left out, splits a partly filled f shell, and may change the gap and this spectrum markedly.", "The onsets share the error of HSE06's gap. We have no test on such magnets, and in our tests on four magnetic dioxides of actinides HSE06 missed the measured gap by 0.3 eV on average.", "The remaining notes are on the crystal's structure and ground state.", "A partly filled 5f shell has several states in r²SCAN, and a calculation can end in one that is up to 0.1 eV per atom above the lowest, with another gap and another ranking of the magnetic orders.", "The ground state's moments on uranium are the spins alone, without the orbital moments that spin–orbit coupling brings. The real moments on uranium, and their order, may be quite different, or they may vanish.", "r²SCAN puts the filled 5f levels of uranium too high and the empty ones too low, so the real gap may be much wider than r²SCAN's.", "With spin–orbit coupling a gap in r²SCAN+rVV10 is usually too narrow, so it needn't be nearer the real one than the gap without.", "r²SCAN+rVV10 can choose the wrong magnetic order, or give one to a crystal that really has none."], "caution": "Some of these results are doubtful; see the notes after them.", "structure": {"cell": {"a": 7.436, "c": 18.839}, "sites": [["Tl", "3a", 0, 0, 0], ["Ac", "3a", 0, 0, 0.2124], ["Ac", "3a", 0, 0, 0.7293], ["U", "3a", 0, 0, 0.52], ["S", "9b", 0.0493, 0.3456, 0.1149], ["S", "9b", 0.0673, 0.6774, 0.2754]], "relaxed_in": "r²SCAN+rVV10", "starting_structure": "a calculated one from the Alexandria database"}, "values": {"refractive_index_at_long_wavelengths": 2.51, "electronic_permittivity": 6.31, "refractive_index_at_589_nm": 2.92, "refractive_index_at_589_nm_by_polarisation": {"across c": 2.9, "along c": 2.98}, "birefringence_at_long_wavelengths": 0.038, "birefringence_at_589_nm": 0.104, "abbe_number": null, "onset_of_direct_absorption_at_1_per_μm_eV": 1.97, "onset_above_band_gap_eV": 0.15, "onset_of_direct_absorption_at_10_per_μm_eV": 2.25, "direct_absorption_at_589_nm_per_μm": 6.3, "efficiency_of_an_ideal_solar_cell_0.5_μm_thick_by_direct_absorption_percent": 21.3}, "ground_state": {"method": "r²SCAN+rVV10", "program": "dft", "energy_above_hull_meV_per_atom": 120, "magnetic_order": "antiferromagnetic"}, "notes_on_the_results": {"notes": ["Every transition is moved up by 0.64 eV, which makes the least direct gap 1.96 eV, as in HSE06. The band gap in HSE06 is 1.82 eV, and without phonons nothing is absorbed between the two.", "The transition across r²SCAN+rVV10's least direct gap is weak: its Kane energy 2|p|²/m is 0.04 eV, as a mean over polarisations (0.05 across c and 0.01 along c). The first transition at that point whose mean Kane energy is 1 eV or more lies 2.97 eV higher.", "The polarisations' onsets lie close together: their spread, from where one reaches 1 per μm to where all do, is 0.02 eV.", "Up to 9 eV, the mean ε₂, smoothed by 0.1 eV, has peaks of 2.8 at 2.3 eV, 4.7 at 4.1 eV and 8.1 at 5.5 eV.", "Light of 589 nm lies above the direct gap, so the index there is the real part of a complex one, which we haven't tested and which can change fast with the wavelength. The mean index doesn't rise from 656 nm to 486, where it is 2.85 and 2.65, so it has no Abbe number.", "Sunlight (AM1.5G) offers 19.1 mA/cm² above the band gap of 1.82 eV, of which a film 500 nm thick on a mirror, with no reflection at its front, absorbs 15.2 by direct transitions. With only the radiative loss of a perfect absorber with that gap, a film's efficiency would be 21.3%.", "The order of its spins splits polarisations that the given structure makes alike, so the spread of the onsets is unsure, and the birefringence may owe something to that order.", "The remaining notes are on the crystal's structure and ground state.", "The spins lie 7.4 Å or more apart and hardly couple, so they would be paramagnetic at all but the lowest temperatures."]}, "run_times": {"this_property": ["HSE06 single point with band energies, 2 runs (20 atoms, 12 k-points, bands at 3 k-points, spin-polarised): 12 to 13 min each on 32 vCPUs (Intel Xeon).", "PBEsol+U single point, 2 runs (20 atoms, 4 k-points, spin-polarised): 58 s to 4.9 min each on 4 vCPUs (Intel Xeon).", "PBEsol+U search for the lowest filling of the orbitals (20 atoms, 4 k-points, spin-polarised, light settings): 1.7 min on 4 vCPUs (Intel Xeon).", "r²SCAN+rVV10 single point with independent-particle optics, 2 runs (20 atoms, 64 k-points, spin-polarised): 5.0 min (1 k-point for the optics, 104 empty bands) and 53 min (177 empty bands, k·p interpolation between the k-points) on 16 vCPUs (Intel Xeon).", "Together these used 29 vCPU-hours."]}}